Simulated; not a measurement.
{"formula": "NaTi2(PO4)3", "space_group": "R-3c", "property": "infrared spectrum", "method": {"name": "r²SCAN, from the harmonic vibrations at Γ and the Born charges", "program": "dft", "known_error": "In our tests of r²SCAN on 200 measured infrared and Raman lines of 41 crystals, half of the frequencies were within 1.6% and nine in ten within 7%, soft ones worst, but no intensity was compared with a measurement."}, "notes": ["By symmetry, the optical modes are 8A1g + 17Eg, seen in Raman spectra alone; 9A2u + 18Eu, seen in infrared spectra alone; and 9A1u + 9A2g, seen in neither.", "Only a few kinds of bond are examined in naming a mode's motion, so it may also stretch others.", "The lines are at their harmonic, transverse frequencies. Stability away from Γ wasn't calculated. Intensities are areas, averaged over directions and for a mole of the formula as it's written. A relative one has the largest as 100, and is null where symmetry forbids the line. Brackets give the direction of the field that is absorbed. Only the main shares of the kinetic energy are given.", "The remaining notes are on the crystal's structure and ground state.", "The gap in r²SCAN is typically 20 to 30% too narrow, by our tests."], "caution": "The crystal's structure or ground state is in some doubt; see the notes after the results.", "structure": {"cell": {"a": 8.541, "c": 21.722}, "sites": [["Na", "6b", 0, 0, 0], ["Ti", "12c", 0, 0, 0.1441], ["P", "18e", 0.2877, 0, 0.25], ["O", "36f", 0.0187, 0.1952, 0.1923], ["O", "36f", 0.0269, 0.1914, 0.913]], "relaxed_in": "r²SCAN", "starting_structure": "a calculated one from the Materials Project"}, "values": {"infrared_active_lines": 27, "strongest_line_cm-1": 993, "its_intensity_km_per_mol": 6293, "total_intensity_km_per_mol": 28141, "highest_polar_longitudinal_frequency_cm-1": 1247, "lines": [{"frequency_cm-1": 58, "symmetry": "A2g", "relative_intensity": null, "raman_active": false, "kinetic_energy": "O 100%", "motion": "turns PO₄ groups"}, {"frequency_cm-1": 70, "symmetry": "Eg", "relative_intensity": null, "raman_active": true, "kinetic_energy": "O 91%", "motion": "turns PO₄ groups"}, {"frequency_cm-1": 102, "symmetry": "Eu (⊥ c)", "relative_intensity": 0, "raman_active": false, "kinetic_energy": "O 84%", "motion": "turns PO₄ groups"}, {"frequency_cm-1": 115, "symmetry": "Eu (⊥ c)", "relative_intensity": 0, "raman_active": false, "kinetic_energy": "Na 89%"}, {"frequency_cm-1": 121, "symmetry": "Eu (⊥ c)", "relative_intensity": 1, "raman_active": false, "kinetic_energy": "Na 90%"}, {"frequency_cm-1": 146, "symmetry": "A2u (∥ c)", "relative_intensity": 0, "raman_active": false, "kinetic_energy": "O 95%", "motion": "turns PO₄ groups"}, {"frequency_cm-1": 151, "symmetry": "Eg", "relative_intensity": null, "raman_active": true, "kinetic_energy": "O 59%, P 21%, Ti 20%", "motion": "shifts PO₄ groups"}, {"frequency_cm-1": 161, "symmetry": "A1g", "relative_intensity": null, "raman_active": true, "kinetic_energy": "O 81%, Ti 17%", "motion": "turns PO₄ groups"}, {"frequency_cm-1": 162, "symmetry": "Eg", "relative_intensity": null, "raman_active": true, "kinetic_energy": "O 85%"}, {"frequency_cm-1": 164, "symmetry": "A1u", "relative_intensity": null, "raman_active": false, "kinetic_energy": "O 71%, Na 17%", "motion": "turns PO₄ groups"}, {"frequency_cm-1": 177, "symmetry": "A2g", "relative_intensity": null, "raman_active": false, "kinetic_energy": "O 45%, P 29%, Ti 26%", "motion": "shifts PO₄ groups"}, {"frequency_cm-1": 179, "symmetry": "A2u (∥ c)", "relative_intensity": 0, "raman_active": false, "kinetic_energy": "O 77%, P 21%", "motion": "shifts PO₄ groups"}, {"frequency_cm-1": 187, "symmetry": "Eu (⊥ c)", "relative_intensity": 3, "raman_active": false, "kinetic_energy": "O 45%, Ti 38%"}, {"frequency_cm-1": 196, "symmetry": "Eg", "relative_intensity": null, "raman_active": true, "kinetic_energy": "Ti 41%, O 32%, P 27%"}, {"frequency_cm-1": 198, "symmetry": "A1g", "relative_intensity": null, "raman_active": true, "kinetic_energy": "O 46%, Ti 28%, P 26%"}, {"frequency_cm-1": 216, "symmetry": "A2g", "relative_intensity": null, "raman_active": false, "kinetic_energy": "O 77%"}, {"frequency_cm-1": 224, "symmetry": "Eg", "relative_intensity": null, "raman_active": true, "kinetic_energy": "O 92%", "motion": "turns PO₄ groups"}, {"frequency_cm-1": 230, "symmetry": "A1u", "relative_intensity": null, "raman_active": false, "kinetic_energy": "Na 63%, O 33%"}, {"frequency_cm-1": 231, "symmetry": "Eu (⊥ c)", "relative_intensity": 0, "raman_active": false, "kinetic_energy": "O 85%", "motion": "turns PO₄ groups"}, {"frequency_cm-1": 236, "symmetry": "A2u (∥ c)", "relative_intensity": 8, "raman_active": false, "kinetic_energy": "Na 80%"}, {"frequency_cm-1": 274, "symmetry": "Eg", "relative_intensity": null, "raman_active": true, "kinetic_energy": "O 85%"}, {"frequency_cm-1": 278, "symmetry": "Eu (⊥ c)", "relative_intensity": 16, "raman_active": false, "kinetic_energy": "O 74%, P 16%", "motion": "shifts PO₄ groups"}, {"frequency_cm-1": 279, "symmetry": "A1u", "relative_intensity": null, "raman_active": false, "kinetic_energy": "O 70%"}, {"frequency_cm-1": 283, "symmetry": "Eu (⊥ c)", "relative_intensity": 0, "raman_active": false, "kinetic_energy": "O 97%", "motion": "turns PO₄ groups"}, {"frequency_cm-1": 291, "symmetry": "A2g", "relative_intensity": null, "raman_active": false, "kinetic_energy": "Ti 52%, O 47%"}, {"frequency_cm-1": 295, "symmetry": "A2u (∥ c)", "relative_intensity": 7, "raman_active": false, "kinetic_energy": "O 58%, Ti 28%"}, {"frequency_cm-1": 298, "symmetry": "Eu (⊥ c)", "relative_intensity": 15, "raman_active": false, "kinetic_energy": "O 61%, Ti 37%"}, {"frequency_cm-1": 304, "symmetry": "A1g", "relative_intensity": null, "raman_active": true, "kinetic_energy": "O 64%, Ti 36%"}, {"frequency_cm-1": 319, "symmetry": "A2u (∥ c)", "relative_intensity": 41, "raman_active": false, "kinetic_energy": "O 70%, Ti 28%", "motion": "stretches Ti–O"}, {"frequency_cm-1": 331, "symmetry": "Eu (⊥ c)", "relative_intensity": 77, "raman_active": false, "kinetic_energy": "O 49%, Ti 48%"}, {"frequency_cm-1": 336, "symmetry": "Eg", "relative_intensity": null, "raman_active": true, "kinetic_energy": "O 72%, Ti 23%"}, {"frequency_cm-1": 350, "symmetry": "Eg", "relative_intensity": null, "raman_active": true, "kinetic_energy": "O 54%, Ti 42%"}, {"frequency_cm-1": 365, "symmetry": "A1u", "relative_intensity": null, "raman_active": false, "kinetic_energy": "O 54%, Ti 36%"}, {"frequency_cm-1": 366, "symmetry": "Eu (⊥ c)", "relative_intensity": 0, "raman_active": false, "kinetic_energy": "O 97%", "motion": "bends PO₄ groups"}, {"frequency_cm-1": 372, "symmetry": "A2g", "relative_intensity": null, "raman_active": false, "kinetic_energy": "O 80%, P 19%", "motion": "shifts PO₄ groups"}, {"frequency_cm-1": 423, "symmetry": "Eu (⊥ c)", "relative_intensity": 1, "raman_active": false, "kinetic_energy": "O 92%", "motion": "bends PO₄ groups"}, {"frequency_cm-1": 427, "symmetry": "Eg", "relative_intensity": null, "raman_active": true, "kinetic_energy": "O 78%, Ti 19%", "motion": "bends PO₄ groups"}, {"frequency_cm-1": 427, "symmetry": "A1g", "relative_intensity": null, "raman_active": true, "kinetic_energy": "O 93%", "motion": "bends PO₄ groups"}, {"frequency_cm-1": 435, "symmetry": "A1g", "relative_intensity": null, "raman_active": true, "kinetic_energy": "O 99%", "motion": "bends PO₄ groups"}, {"frequency_cm-1": 438, "symmetry": "A1u", "relative_intensity": null, "raman_active": false, "kinetic_energy": "O 94%", "motion": "bends PO₄ groups"}, {"frequency_cm-1": 451, "symmetry": "Eg", "relative_intensity": null, "raman_active": true, "kinetic_energy": "O 88%", "motion": "bends PO₄ groups"}, {"frequency_cm-1": 485, "symmetry": "A1u", "relative_intensity": null, "raman_active": false, "kinetic_energy": "O 56%, Ti 44%"}, {"frequency_cm-1": 537, "symmetry": "Eu (⊥ c)", "relative_intensity": 0, "raman_active": false, "kinetic_energy": "O 58%, P 41%", "motion": "bends PO₄ groups"}, {"frequency_cm-1": 539, "symmetry": "Eg", "relative_intensity": null, "raman_active": true, "kinetic_energy": "O 59%, P 41%", "motion": "bends PO₄ groups"}, {"frequency_cm-1": 550, "symmetry": "A2g", "relative_intensity": null, "raman_active": false, "kinetic_energy": "O 58%, P 41%", "motion": "bends PO₄ groups"}, {"frequency_cm-1": 556, "symmetry": "A2u (∥ c)", "relative_intensity": 3, "raman_active": false, "kinetic_energy": "O 50%, P 36%", "motion": "bends PO₄ groups"}, {"frequency_cm-1": 566, "symmetry": "A1u", "relative_intensity": null, "raman_active": false, "kinetic_energy": "O 58%, P 41%", "motion": "bends PO₄ groups"}, {"frequency_cm-1": 570, "symmetry": "Eu (⊥ c)", "relative_intensity": 1, "raman_active": false, "kinetic_energy": "O 54%, P 35%", "motion": "bends PO₄ groups"}, {"frequency_cm-1": 586, "symmetry": "Eg", "relative_intensity": null, "raman_active": true, "kinetic_energy": "O 62%, P 25%", "motion": "bends PO₄ groups"}, {"frequency_cm-1": 595, "symmetry": "A1g", "relative_intensity": null, "raman_active": true, "kinetic_energy": "O 56%, P 27%, Ti 16%", "motion": "bends PO₄ groups"}, {"frequency_cm-1": 629, "symmetry": "A2u (∥ c)", "relative_intensity": 5, "raman_active": false, "kinetic_energy": "O 56%, P 42%", "motion": "bends PO₄ groups"}, {"frequency_cm-1": 638, "symmetry": "Eg", "relative_intensity": null, "raman_active": true, "kinetic_energy": "O 62%, P 31%", "motion": "bends PO₄ groups"}, {"frequency_cm-1": 663, "symmetry": "Eu (⊥ c)", "relative_intensity": 0, "raman_active": false, "kinetic_energy": "O 65%, P 26%", "motion": "bends PO₄ groups"}, {"frequency_cm-1": 681, "symmetry": "A2g", "relative_intensity": null, "raman_active": false, "kinetic_energy": "O 66%, P 23%", "motion": "bends PO₄ groups"}, {"frequency_cm-1": 984, "symmetry": "Eu (⊥ c)", "relative_intensity": 35, "raman_active": false, "kinetic_energy": "O 62%, P 37%", "motion": "stretches P–O antisymmetrically"}, {"frequency_cm-1": 986, "symmetry": "Eg", "relative_intensity": null, "raman_active": true, "kinetic_energy": "O 61%, P 38%", "motion": "stretches P–O antisymmetrically"}, {"frequency_cm-1": 993, "symmetry": "Eg", "relative_intensity": null, "raman_active": true, "kinetic_energy": "O 62%, P 37%", "motion": "stretches P–O antisymmetrically"}, {"frequency_cm-1": 993, "symmetry": "Eu (⊥ c)", "relative_intensity": 100, "raman_active": false, "kinetic_energy": "O 62%, P 37%", "motion": "stretches P–O antisymmetrically"}, {"frequency_cm-1": 1005, "symmetry": "A2u (∥ c)", "relative_intensity": 71, "raman_active": false, "kinetic_energy": "O 62%, P 37%", "motion": "stretches P–O antisymmetrically"}, {"frequency_cm-1": 1007, "symmetry": "Eg", "relative_intensity": null, "raman_active": true, "kinetic_energy": "O 61%, P 38%", "motion": "stretches P–O antisymmetrically"}, {"frequency_cm-1": 1012, "symmetry": "Eu (⊥ c)", "relative_intensity": 55, "raman_active": false, "kinetic_energy": "O 60%, P 39%", "motion": "stretches P–O antisymmetrically"}, {"frequency_cm-1": 1014, "symmetry": "A1g", "relative_intensity": null, "raman_active": true, "kinetic_energy": "O 60%, P 39%", "motion": "stretches P–O antisymmetrically"}, {"frequency_cm-1": 1029, "symmetry": "A2g", "relative_intensity": null, "raman_active": false, "kinetic_energy": "O 60%, P 39%", "motion": "stretches P–O antisymmetrically"}, {"frequency_cm-1": 1057, "symmetry": "Eu (⊥ c)", "relative_intensity": 0, "raman_active": false, "kinetic_energy": "O 97%", "motion": "stretches P–O symmetrically"}, {"frequency_cm-1": 1063, "symmetry": "Eg", "relative_intensity": null, "raman_active": true, "kinetic_energy": "O 96%", "motion": "stretches P–O symmetrically"}, {"frequency_cm-1": 1067, "symmetry": "A1u", "relative_intensity": null, "raman_active": false, "kinetic_energy": "O 97%", "motion": "stretches P–O symmetrically"}, {"frequency_cm-1": 1089, "symmetry": "A1g", "relative_intensity": null, "raman_active": true, "kinetic_energy": "O 100%", "motion": "stretches P–O symmetrically"}, {"frequency_cm-1": 1210, "symmetry": "A2u (∥ c)", "relative_intensity": 7, "raman_active": false, "kinetic_energy": "O 69%, P 31%", "motion": "stretches P–O antisymmetrically"}, {"frequency_cm-1": 1216, "symmetry": "A2g", "relative_intensity": null, "raman_active": false, "kinetic_energy": "O 67%, P 33%", "motion": "stretches P–O antisymmetrically"}, {"frequency_cm-1": 1217, "symmetry": "A1u", "relative_intensity": null, "raman_active": false, "kinetic_energy": "O 67%, P 33%", "motion": "stretches P–O antisymmetrically"}]}, "ground_state": {"method": "r²SCAN", "program": "dft", "energy_above_hull_meV_per_atom": 0, "magnetic_order": "none"}, "notes_on_the_results": {"notes": ["The Born charges, as means over directions and each element's atoms, are 1.17 for Na, 6.03 for Ti, 4.75 for P and −2.29 for O. A line's dipole needn't follow from the mean Born charges, since their principal values run from 3.60 to 5.35 for P and from −4.58 to −1.07 for O.", "The remaining notes are on the crystal's structure and ground state.", "Learned potentials relaxed some other structures of this formula and put them higher, and DFT didn't calculate them, so one may still be lower."]}, "run_times": {"this_property": ["r²SCAN DFPT Γ-point phonons, permittivity and Born charges with their ground state (36 atoms, 3×3×3 k-mesh, further k-points of its own for the field's response): 3.2 min on 4 vCPUs (Intel Xeon 6975P-C)."]}}